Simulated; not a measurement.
{"formula": "Mn(VO)2(PO4)2", "space_group": "P2_1/c", "property": "relaxed structure and formation energy", "method": {"name": "r²SCAN+U (U = 1.7 eV on Mn and 1 eV on V)", "program": "dft", "known_error": "On oxides and halides with a U in our tests, it missed measured formation enthalpies by 0.03 eV per atom and volumes by 1% on average. Its competing phases and elements may have used any of our builds. Put on one zero, their energies agreed within 0.13 meV per atom in nine of ten, but about one magnetic run in fifty ended in another state."}, "notes": ["A learned potential took the relaxation's first steps, and DFT finished it. No distortion of lower symmetry was looked for, except any that an order of spins or orbitals brings, so the crystal may be unstable against one.", "The hull is built from a list of measured and predicted phases of these elements, in the same method. Most of those were relaxed by a learned potential and then loosely by DFT, which in a few left the potential's cell as it was.", "The energies of the metals with a U, and of O₂, F₂ and Cl₂, each have a shift that is fitted to measured formation enthalpies.", "A label such as O1 counts that element's sites, in the structure's order.", "The formation energy is relative to Mn's fitted energy, V's fitted energy, black P (measured enthalpies usually start from red P or else from white P, which lies higher) and O₂'s fitted energy.", "Our list of phases has no other structure of this formula, so none was compared.", "Its gap is called direct or indirect in the zone of the magnetic cell, which is twice as large as the crystal's primitive cell and folds its bands.", "In our tests on oxides, the gap in r²SCAN with a U missed measured ones by 0.5 eV on average, and was about as often too wide as too narrow.", "r²SCAN+U can choose the wrong magnetic order, or give one to a crystal that really has none."], "caution": "Some of these results are doubtful; see the notes after them.", "values": {"formation_energy_eV_per_atom": -2.491, "energy_above_hull_meV_per_atom": 0, "band_gap_eV": 1.73, "gap_is_direct": false, "least_direct_gap_eV": 1.75, "density_g_per_cm3": 3.59, "volume_Å3_per_atom": 11.68, "magnetic_order": "antiferromagnetic", "kind_of_order_is_decided_in_this_method": true, "net_moment_μB_per_formula_unit": 0.0, "dimensions_of_bonding": 3, "is_polar": false, "nearest_neighbours_Å": {"P–O": 1.52, "V–O": 1.66, "Mn–O": 2.11}, "neighbours": {"Mn": "6 O (2 at 2.11, 2 at 2.15 and 2 at 2.16 Å) [MnO₆ octahedron, angles 76 to 104°]", "V": "6 O (1 at 1.66 and 5 at 1.90 to 2.29 Å) [VO₆ octahedron, uneven bonds, angles 75 to 104°]", "P": "4 O (1 at 1.52, 1 at 1.53 and 2 at 1.55 Å)", "O1 and O2": "1 P at 1.55 Å, 1 V at 2.05 Å and 1 Mn at 2.15 to 2.16 Å", "O3": "2 V at 1.66 and 2.29 Å and 1 Mn at 2.11 Å", "O4 and O5": "1 P at 1.52 to 1.53 Å and 1 V at 1.90 to 1.91 Å (P–O–V 138 to 150°)"}, "shortest_distances_of_other_pairs_Å": {"Mn–V": 2.98, "V–V": 3.74}, "lowest_mixture_of_other_formulas": [{"formula": "VPO4", "space_group": "Cmcm", "share_of_atoms": 0.4, "formation_energy_eV_per_atom": -2.574, "structure_is_from": "the Materials Project"}, {"formula": "Mn2VO3(PO4)", "space_group": "Cm", "share_of_atoms": 0.367, "formation_energy_eV_per_atom": -2.406, "structure_is_from": "the Materials Project"}, {"formula": "VO(PO4)", "space_group": "P4/n", "share_of_atoms": 0.233, "formation_energy_eV_per_atom": -2.397, "structure_is_from": "the Materials Project"}], "energy_above_that_mixture_meV_per_atom": -19}, "structure": {"cell": {"a": 6.334, "b": 7.453, "c": 7.42, "beta": 90.17}, "sites": [["Mn", "2a", 0, 0, 0], ["V", "4e", 0.2612, 0.2166, 0.3273], ["P", "4e", 0.2502, 0.6154, 0.1236], ["O", "4e", 0.0556, 0.7411, 0.1235], ["O", "4e", 0.2286, 0.0132, 0.7865], ["O", "4e", 0.2382, 0.1637, 0.1108], ["O", "4e", 0.2596, 0.5087, 0.9488], ["O", "4e", 0.4414, 0.7387, 0.1433]], "relaxed_in": "r²SCAN+U (U = 1.7 eV on Mn and 1 eV on V)", "before_relaxation": {"source": "a guess, made by putting other elements into another crystal's structure, and relaxing or resizing it with learned potentials", "space_group": "P2_1/c", "cell": {"a": 6.34, "b": 7.496, "c": 7.421, "beta": 90.32}, "sites": [["Mn", "2a", 0, 0, 0], ["V", "4e", 0.253, 0.2132, 0.328], ["P", "4e", 0.2518, 0.6146, 0.1273], ["O", "4e", 0.0656, 0.7473, 0.1271], ["O", "4e", 0.2204, 0.0144, 0.7874], ["O", "4e", 0.2232, 0.1605, 0.1076], ["O", "4e", 0.2556, 0.51, 0.9523], ["O", "4e", 0.4489, 0.7283, 0.1514]]}}, "notes_on_the_results": {"notes": ["Through its 6 O, Mn shares faces with 2 V, and corners with 2 V and 4 P. Through its 6 O, V shares a face with 1 Mn, and corners with 1 Mn, 2 V (V–O–V 142°) and 4 P. Through its 4 O, P shares corners with 2 Mn and 4 V.", "Occupations of the d shells' natural orbitals, out of 1 for each spin, with U = 1.7 eV on Mn and 1 eV on V: Mn, majority 1.00, 0.99 × 3, 0.94 and minority 0.10, 0.09, 0.03, 0.02 × 2; V, majority 0.99, 0.36, 0.30, 0.28, 0.23 and minority 0.29, 0.24, 0.21, 0.17, 0.09.", "The electrons with a U may settle in several states, and this is the lowest that a search found in this cell."]}, "run_times": {"relaxation_and_ground_state": ["The learned potential PET-OMat, first guess at the structure, which DFT may not use (30 atoms): 16 s on 4 vCPUs (AMD EPYC).", "r²SCAN+U single point, 30 runs (spin-polarised): from 11 s (30 atoms, 36 k-points, light settings) to 1.8 min (60 atoms, 64 k-points) on 16 vCPUs (AMD EPYC), summing to 14 min.", "r²SCAN+U search for the lowest filling of the orbitals, 2 runs (spin-polarised, light settings): 59 s (60 atoms, 4 k-points) and 89 s (30 atoms, 8 k-points) on 4 vCPUs (AMD EPYC).", "r²SCAN+U relaxation, 2 runs (spin-polarised): 30 s (30 atoms, 36 k-points, 8 steps) and 44 s (60 atoms, 16 k-points, 4 steps) on 16 vCPUs (AMD EPYC).", "r²SCAN+U single point, 2 runs (60 atoms, spin-polarised, light settings): 23 s (16 k-points) and 34 s (18 k-points) on 16 vCPUs (AMD EPYC).", "r²SCAN+U single point with band energies, 2 runs (60 atoms, 64 k-points, spin-polarised): 3.7 min (bands at 37 k-points) and 4.1 min (bands at 62 k-points) on 16 vCPUs (AMD EPYC).", "Together these used 6.6 vCPU-hours."]}}